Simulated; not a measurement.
{"formula": "W2Rh3Zn", "space_group": "P4/mmm", "property": "surface energy and work function", "of": {"face": "(0 0 1)", "terminations": ["Zn, with Rh at 1.75 Å beneath it as cut", "Rh, with W at 1.83 Å beneath it as cut"]}, "method": {"name": "r²SCAN on a slab", "program": "dft", "known_error": "In our r²SCAN tests, work functions were 0.2 eV too low on average and up to 0.7 (37 faces of 16 crystals), and five elements' mean surface energies within 21% of measurement; compounds' are untested."}, "notes": ["The surface stress is rough: in our test on one face of a metal, it went from 0.8 to 1.9 N/m with the mesh and the thickness.", "The cut breaks 51.7 Rh–Zn (2.63 Å) bonds per nm², for the two new faces together.", "The slab's two sides differ, so its energy and stress are their means, and any pair of numbers is in the order of the terminations.", "The slab is bare and stoichiometric. A learned potential (PET-OMat) chose its cut and starting positions, from which r²SCAN relaxed it, with its middle held. A reconstruction may have been missed, and no other thickness was tried.", "The values leave out spin–orbit coupling."], "structure": {"cell": {"a": 2.781, "c": 11.019}, "sites": [["W", "2g", 0, 0, 0.1755], ["Rh", "1c", 0.5, 0.5, 0], ["Rh", "2h", 0.5, 0.5, 0.3413], ["Zn", "1b", 0, 0, 0.5]], "relaxed_in": "r²SCAN", "starting_structure": "a calculated one from the Alexandria database", "slab": {"atoms": 6, "thickness_A": 11.0, "surface_cell": {"a": 2.78, "b": 2.78, "gamma": 90.0}}}, "values": {"mean_surface_energy_J_per_m2": 1.78, "work_function_eV": [3.72, 4.23], "mean_tensile_surface_stress_averaged_over_directions_N_per_m": 1.7, "outer_atoms_move_out_from_slab_middle_A": [{"Zn": -0.07}, {"Rh": -0.07}]}, "ground_state": {"method": "r²SCAN", "program": "dft", "energy_above_hull_meV_per_atom": 19, "magnetic_order": "none"}, "run_times": {"this_property": ["The learned potential PET-OMat, first guess at the structure, which DFT may not use (6 atoms): 9 s on 4 vCPUs (AMD EPYC).", "The learned potential PET-OMat, screening and relaxations of candidate slabs, 3 runs (at most 112 atoms): from 34 s (1 face) to 3.4 min (14 faces) on 16 vCPUs (AMD EPYC), summing to 4.8 min.", "r²SCAN relaxation in a fixed cell (6 atoms, 169 k-points, cell with vacuum, 4 steps): 25 s on 4 vCPUs (Intel Xeon).", "r²SCAN relaxation in a fixed cell, 3 runs (cell with vacuum): from 86 s (30 atoms, 52 k-points, 5 steps) to 4.1 min (60 atoms, 26 k-points, 7 steps) on 16 vCPUs (Intel Xeon), summing to 9.1 min.", "r²SCAN single point, 4 runs (6 atoms): from 29 s (2,400 k-points) to 73 s (2,500 k-points) on 4 vCPUs (Intel Xeon), summing to 2.9 min.", "r²SCAN single point, 4 runs: from 26 s to 78 s (both of those: 30 atoms, 100 k-points, cell with vacuum) on 16 vCPUs, summing to 3.2 min.", "Together these used 4.8 vCPU-hours.", "These runs were for 4 cuts of its faces together."]}}